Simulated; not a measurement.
{"series": "On fluorides and fluorinated surfaces, a metal atom takes 4 OCH₃ in exchange for the surface's halide", "what_changes": "the surface", "about": "These values are gathered from the members' own records, and the series may have further members that aren't given here. A pair of members is compared in the methods that have both. The methods disagree on it if two put it in opposite orders, each by more than any stated margin, and it's otherwise too close to tell if one is within that margin. Signs are counted likewise. A percentage is null where the mean size is within the margin. Agreement between methods doesn't show that they're right.", "quantities": [{"quantity": "the energy to take up the last ligand from its acid, in eV", "methods_and_checks": ["A model of a step in thermal atomic layer etching. Materials and reagents are varied systematically, so this pair needn't be a known or workable etch. Each value is the energy of its equation's right side less the left, so a large positive one is a very unfavourable step. What isn't in square brackets is a gas. Each gas is the one written molecule, though some would condense or form dimers, as those of Al and Ga do strongly. Plane-wave PAW DFT, with no zero-point terms. Learned potentials proposed the structures, r²SCAN+rVV10 converged them, and any other method is a single point on those. RPBE has no dispersion term, so can put a state that dispersion binds, as it does a large adsorbed molecule, far too high. This sort missed our check against the temperatures at which chlorosilanes and TiCl₄ begin to etch fluoride powders, which tests only an order. Over 17 cases, the energy of an atom's whole removal from one flat face in r²SCAN+rVV10 put 28 of 38 like pairs (74%) in the measured order, where the mark was 75% and chance gives 50%. Those cases rest on seven slabs, and no other ligand or sort of surface was tested. With two or more ligands on the atom, one search alone can miss a far lower form. "], "members": [{"member": "HfF₄(-111)", "note": "[Hf with 3 OCH₃] + CH₃OH → [Hf with 4 OCH₃] + HF. This slab ends otherwise than ZrF₄'s of the same face, with two terminal F on the site for one, so their difference isn't the element's.", "r²SCAN+rVV10": 0.45, "HSE06-D3(BJ)": 0.47, "RPBE": 0.93, "ωB97M-V": 0.41}, {"member": "HfF₄(100)", "note": "[Hf with 3 OCH₃] + CH₃OH → [Hf with 4 OCH₃] + HF. By a learned potential, the surface with 4 OCH₃ on its Hf atom and 4 F fewer is metastable by about 0.3 eV.", "HSE06-D3(BJ)": 0.53, "rev-vdW-DF2": 0.56, "RPBE": 0.87, "ωB97M-V": 0.57}, {"member": "HfF₄(100) with one added HfF₄ unit", "note": "[Hf with 3 OCH₃] + CH₃OH → [Hf with 4 OCH₃] + HF. It starts from a rebuilt surface, 0.09 eV below the prepared one in r²SCAN+rVV10, in which the Hf atom has 6 F as neighbours. HSE06-D3(BJ), rev-vdW-DF2 and above all RPBE put the prepared surface below the rebuilt one, which shifts their values wherever only one side is rebuilt. With 3 OCH₃, the Hf atom has moved 2.9 Å from its place in the rebuilt surface. With 4 OCH₃, the Hf atom has moved 2.9 Å from its place in the rebuilt surface.", "r²SCAN+rVV10": 0.28, "HSE06-D3(BJ)": 0.24, "rev-vdW-DF2": 0.27, "RPBE": 0.48, "ωB97M-V": 0.25}, {"member": "SnF₄(001)", "note": "[Sn with 3 OCH₃] + CH₃OH → [Sn with 4 OCH₃] + HF. By a learned potential, the surface with 4 OCH₃ on its Sn atom and 4 F fewer is metastable by about 0.4 eV.", "r²SCAN+rVV10": 0.62, "HSE06-D3(BJ)": 0.64, "rev-vdW-DF2": 0.48, "RPBE": 0.89, "ωB97M-V": 0.57}, {"member": "amorphous HfF₄", "note": "[Hf with 3 OCH₃] + CH₃OH → [Hf with 4 OCH₃] + HF. By a learned potential, the surface with 4 OCH₃ on its Hf atom and 4 F fewer is metastable by about 0.3 eV. Its own record lists a doubt.", "r²SCAN+rVV10": 0.5, "HSE06-D3(BJ)": 0.5, "RPBE": 1.05, "ωB97M-V": 0.47}, {"member": "amorphous HfO₂ with 6.7 F per nm²", "note": "[Hf with 3 OCH₃] + CH₃OH → [Hf with 4 OCH₃] + HF. It starts from a rebuilt surface, 0.21 eV below the prepared one in r²SCAN+rVV10, in which the Hf atom has 5 F and 1 O as neighbours. An O and an F beside that atom have traded sites. The whole face can rebuild to a lower form. Its own record lists a doubt.", "r²SCAN+rVV10": 0.54, "HSE06-D3(BJ)": 0.47, "rev-vdW-DF2": 0.48, "RPBE": 0.66, "ωB97M-V": 0.5}, {"member": "amorphous ZrF₄", "note": "[Zr with 3 OCH₃] + CH₃OH → [Zr with 4 OCH₃] + HF. By a learned potential, the surface with 4 OCH₃ on its Zr atom and 4 F fewer is metastable by about 0.7 eV. Its own record lists a doubt.", "r²SCAN+rVV10": 0.69, "HSE06-D3(BJ)": 0.73, "rev-vdW-DF2": 0.7, "RPBE": 1.22, "ωB97M-V": 0.66}, {"member": "fluorinated monoclinic HfO₂(-111), with 18.3 F per nm²", "note": "[Hf with 3 OCH₃] + CH₃OH → [Hf with 4 OCH₃] + HF. It starts from a rebuilt surface, 1.19 eV below the prepared one in r²SCAN+rVV10, in which the Hf atom has already come out onto the surface, 6.3 Å from its site, and has 6 F as neighbours. An O and an F have also traded sites 8 Å from that atom, which gives 0.2 eV of that gain. With 3 OCH₃, 1 of the surface's own O has changed site. That state's energy includes this, on which the methods can differ much. With 3 OCH₃, the Hf atom has moved 6.5 Å from its place in the rebuilt surface. With 4 OCH₃, 1 of the surface's own O has changed site. That state's energy includes this, on which the methods can differ much. With 4 OCH₃, the Hf atom has moved 6.4 Å from its place in the rebuilt surface. The whole face can rebuild to a lower form. Its own record lists a doubt.", "r²SCAN+rVV10": 0.21, "HSE06-D3(BJ)": 0.15, "rev-vdW-DF2": 0.18, "RPBE": 0.5, "ωB97M-V": 0.19}, {"member": "fluorinated monoclinic ZrO₂(-111), with 18.0 F per nm²", "note": "[Zr with 3 OCH₃] + CH₃OH → [Zr with 4 OCH₃] + HF. It starts from a rebuilt surface, 0.85 eV below the prepared one in r²SCAN+rVV10, in which the Zr atom has already come out onto the surface, 6.4 Å from its site, and has 6 F as neighbours. An O and an F have also traded sites 8 Å from that atom, which gives 0.2 eV of that gain. With 3 OCH₃, 1 of the surface's own O has changed site. That state's energy includes this, on which the methods can differ much. With 3 OCH₃, the Zr atom has sunk back towards the slab, which undoes part of the rebuilding. With 4 OCH₃, 1 of the surface's own O has changed site. That state's energy includes this, on which the methods can differ much. With 4 OCH₃, the Zr atom has moved 6.5 Å from its place in the rebuilt surface. The whole face can rebuild to a lower form. Its own record lists a doubt.", "r²SCAN+rVV10": 0.42, "HSE06-D3(BJ)": 0.06, "rev-vdW-DF2": 0.0, "ωB97M-V": 0.33}, {"member": "fluorinated rutile SnO₂(110), with 9.3 F per nm²", "note": "[Sn with 3 OCH₃] + CH₃OH → [Sn with 4 OCH₃] + HF. With 3 OCH₃, 2 of the surface's own O have changed site. That state's energy includes this, on which the methods can differ much. With 3 OCH₃, the Sn atom has moved 2.5 Å from its site, and is already partly removed. With 4 OCH₃, 1 of the surface's own O has changed site. That state's energy includes this, on which the methods can differ much. By a learned potential, the surface with 4 OCH₃ on its Sn atom and 4 F fewer is metastable by about 3.1 eV. Its own record lists a doubt.", "HSE06-D3(BJ)": 0.62, "rev-vdW-DF2": 0.38, "ωB97M-V": 0.48}, {"member": "β-ZrF₄(-111)", "note": "[Zr with 3 OCH₃] + CH₃OH → [Zr with 4 OCH₃] + HF. By a learned potential, the surface with 4 OCH₃ on its Zr atom and 4 F fewer is metastable by about 0.2 eV.", "HSE06-D3(BJ)": 0.46, "RPBE": 0.91, "ωB97M-V": 0.43}, {"member": "β-ZrF₄(100)", "note": "[Zr with 3 OCH₃] + CH₃OH → [Zr with 4 OCH₃] + HF. By a learned potential, the surface with 4 OCH₃ on its Zr atom and 4 F fewer is metastable by about 0.5 eV.", "r²SCAN+rVV10": 0.54, "HSE06-D3(BJ)": 0.47, "RPBE": 0.83, "ωB97M-V": 0.52}, {"member": "β-ZrF₄(100) with one added ZrF₄ unit", "note": "[Zr with 3 OCH₃] + CH₃OH → [Zr with 4 OCH₃] + HF. It starts from a rebuilt surface, 0.06 eV below the prepared one in r²SCAN+rVV10, in which the Zr atom has 6 F as neighbours. HSE06-D3(BJ), rev-vdW-DF2 and above all RPBE put the prepared surface below the rebuilt one, which shifts their values wherever only one side is rebuilt. With 3 OCH₃, the Zr atom has moved 2.9 Å from its place in the rebuilt surface. With 4 OCH₃, the Zr atom has moved 2.9 Å from its place in the rebuilt surface.", "r²SCAN+rVV10": 0.29, "HSE06-D3(BJ)": 0.23, "rev-vdW-DF2": 0.27, "RPBE": 0.48, "ωB97M-V": 0.26}]}, {"quantity": "the energy for the atom to leave with its ligands, in eV", "methods_and_checks": ["A model of a step in thermal atomic layer etching. Materials and reagents are varied systematically, so this pair needn't be a known or workable etch. Each value is the energy of its equation's right side less the left, so a large positive one is a very unfavourable step. What isn't in square brackets is a gas. Each gas is the one written molecule, though some would condense or form dimers, as those of Al and Ga do strongly. Plane-wave PAW DFT, with no zero-point terms. Learned potentials proposed the structures, r²SCAN+rVV10 converged them, and any other method is a single point on those. RPBE has no dispersion term, so can put a state that dispersion binds, as it does a large adsorbed molecule, far too high. This sort missed our check against the temperatures at which chlorosilanes and TiCl₄ begin to etch fluoride powders, which tests only an order. Over 17 cases, the energy of an atom's whole removal from one flat face in r²SCAN+rVV10 put 28 of 38 like pairs (74%) in the measured order, where the mark was 75% and chance gives 50%. Those cases rest on seven slabs, and no other ligand or sort of surface was tested. With two or more ligands on the atom, one search alone can miss a far lower form. "], "members": [{"member": "HfF₄(-111)", "note": "[Hf with 4 OCH₃] → [vacancy] + Hf(OCH₃)₄. This slab ends otherwise than ZrF₄'s of the same face, with two terminal F on the site for one, so their difference isn't the element's.", "r²SCAN+rVV10": 3.82, "HSE06-D3(BJ)": 3.57, "rev-vdW-DF2": 3.17, "RPBE": 0.99, "ωB97M-V": 3.78}, {"member": "HfF₄(100)", "note": "[Hf with 4 OCH₃] → [vacancy] + Hf(OCH₃)₄. By a learned potential, the surface with 4 OCH₃ on its Hf atom and 4 F fewer is metastable by about 0.3 eV.", "r²SCAN+rVV10": 4.32, "HSE06-D3(BJ)": 3.82, "rev-vdW-DF2": 3.33, "RPBE": 0.42, "ωB97M-V": 4.37}, {"member": "HfF₄(100) with one added HfF₄ unit", "note": "[Hf with 4 OCH₃] → [vacancy] + Hf(OCH₃)₄. It starts from a rebuilt surface, 0.09 eV below the prepared one in r²SCAN+rVV10, in which the Hf atom has 6 F as neighbours. HSE06-D3(BJ), rev-vdW-DF2 and above all RPBE put the prepared surface below the rebuilt one, which shifts their values wherever only one side is rebuilt. With 4 OCH₃, the Hf atom has moved 2.9 Å from its place in the rebuilt surface.", "r²SCAN+rVV10": 3.59, "HSE06-D3(BJ)": 3.17, "rev-vdW-DF2": 2.9, "RPBE": 0.7, "ωB97M-V": 3.62}, {"member": "SnF₄(001)", "note": "[Sn with 4 OCH₃] → [vacancy] + Sn(OCH₃)₄. By a learned potential, the surface with 4 OCH₃ on its Sn atom and 4 F fewer is metastable by about 0.4 eV.", "r²SCAN+rVV10": 4.76, "HSE06-D3(BJ)": 4.08, "rev-vdW-DF2": 3.75, "RPBE": 0.88, "ωB97M-V": 4.6}, {"member": "amorphous HfF₄", "note": "[Hf with 4 OCH₃] → [vacancy] + Hf(OCH₃)₄. By a learned potential, the surface with 4 OCH₃ on its Hf atom and 4 F fewer is metastable by about 0.3 eV. Its own record lists a doubt.", "r²SCAN+rVV10": 3.97, "HSE06-D3(BJ)": 3.64, "rev-vdW-DF2": 3.17, "ωB97M-V": 4.02}, {"member": "amorphous HfO₂ with 6.7 F per nm²", "note": "[Hf with 4 OCH₃] → [vacancy] + Hf(OCH₃)₄. It starts from a rebuilt surface, 0.21 eV below the prepared one in r²SCAN+rVV10, in which the Hf atom has 5 F and 1 O as neighbours. An O and an F beside that atom have traded sites. Around the vacancy, 1 of the surface's own O has changed site. That state's energy includes this, on which the methods can differ much. The whole face can rebuild to a lower form. Its own record lists a doubt.", "r²SCAN+rVV10": 5.44, "HSE06-D3(BJ)": 5.22, "rev-vdW-DF2": 4.57, "RPBE": 2.03, "ωB97M-V": 5.67}, {"member": "amorphous ZrF₄", "note": "[Zr with 4 OCH₃] → [vacancy] + Zr(OCH₃)₄. By a learned potential, the surface with 4 OCH₃ on its Zr atom and 4 F fewer is metastable by about 0.7 eV. Its own record lists a doubt.", "r²SCAN+rVV10": 3.67, "HSE06-D3(BJ)": 3.34, "rev-vdW-DF2": 3.05, "ωB97M-V": 3.62}, {"member": "fluorinated monoclinic HfO₂(-111), with 18.3 F per nm²", "note": "[Hf with 4 OCH₃] → [vacancy] + Hf(OCH₃)₄. It starts from a rebuilt surface, 1.19 eV below the prepared one in r²SCAN+rVV10, in which the Hf atom has already come out onto the surface, 6.3 Å from its site, and has 6 F as neighbours. An O and an F have also traded sites 8 Å from that atom, which gives 0.2 eV of that gain. With 4 OCH₃, 1 of the surface's own O has changed site. That state's energy includes this, on which the methods can differ much. With 4 OCH₃, the Hf atom has moved 6.4 Å from its place in the rebuilt surface. The whole face can rebuild to a lower form. Its own record lists a doubt.", "r²SCAN+rVV10": 4.27, "HSE06-D3(BJ)": 3.97, "rev-vdW-DF2": 3.39, "RPBE": 0.25, "ωB97M-V": 4.42}, {"member": "fluorinated monoclinic ZrO₂(-111), with 18.0 F per nm²", "note": "[Zr with 4 OCH₃] → [vacancy] + Zr(OCH₃)₄. It starts from a rebuilt surface, 0.85 eV below the prepared one in r²SCAN+rVV10, in which the Zr atom has already come out onto the surface, 6.4 Å from its site, and has 6 F as neighbours. An O and an F have also traded sites 8 Å from that atom, which gives 0.2 eV of that gain. With 4 OCH₃, 1 of the surface's own O has changed site. That state's energy includes this, on which the methods can differ much. With 4 OCH₃, the Zr atom has moved 6.5 Å from its place in the rebuilt surface. The whole face can rebuild to a lower form. Its own record lists a doubt.", "r²SCAN+rVV10": 4.06, "HSE06-D3(BJ)": 3.91, "rev-vdW-DF2": 3.31, "RPBE": 0.18, "ωB97M-V": 4.24}, {"member": "fluorinated rutile SnO₂(110), with 9.3 F per nm²", "note": "[Sn with 4 OCH₃] → [vacancy] + Sn(OCH₃)₄. With 4 OCH₃, 1 of the surface's own O has changed site. That state's energy includes this, on which the methods can differ much. By a learned potential, the surface with 4 OCH₃ on its Sn atom and 4 F fewer is metastable by about 3.1 eV. Its own record lists a doubt.", "r²SCAN+rVV10": 3.78, "HSE06-D3(BJ)": 3.57, "rev-vdW-DF2": 3.11, "RPBE": 0.56, "ωB97M-V": 3.82}, {"member": "β-ZrF₄(-111)", "note": "[Zr with 4 OCH₃] → [vacancy] + Zr(OCH₃)₄. By a learned potential, the surface with 4 OCH₃ on its Zr atom and 4 F fewer is metastable by about 0.2 eV.", "r²SCAN+rVV10": 3.45, "HSE06-D3(BJ)": 2.96, "rev-vdW-DF2": 2.64, "RPBE": -0.02, "ωB97M-V": 3.42}, {"member": "β-ZrF₄(100)", "note": "[Zr with 4 OCH₃] → [vacancy] + Zr(OCH₃)₄. By a learned potential, the surface with 4 OCH₃ on its Zr atom and 4 F fewer is metastable by about 0.5 eV.", "r²SCAN+rVV10": 4.14, "HSE06-D3(BJ)": 3.72, "rev-vdW-DF2": 3.21, "RPBE": 0.29, "ωB97M-V": 4.16}, {"member": "β-ZrF₄(100) with one added ZrF₄ unit", "note": "[Zr with 4 OCH₃] → [vacancy] + Zr(OCH₃)₄. It starts from a rebuilt surface, 0.06 eV below the prepared one in r²SCAN+rVV10, in which the Zr atom has 6 F as neighbours. HSE06-D3(BJ), rev-vdW-DF2 and above all RPBE put the prepared surface below the rebuilt one, which shifts their values wherever only one side is rebuilt. With 4 OCH₃, the Zr atom has moved 2.9 Å from its place in the rebuilt surface.", "r²SCAN+rVV10": 3.43, "HSE06-D3(BJ)": 3.03, "rev-vdW-DF2": 2.77, "RPBE": 0.58, "ωB97M-V": 3.39}]}, {"quantity": "the energy of the whole removal from this site, in eV", "methods_and_checks": ["A model of a step in thermal atomic layer etching. Materials and reagents are varied systematically, so this pair needn't be a known or workable etch. Each value is the energy of its equation's right side less the left, so a large positive one is a very unfavourable step. What isn't in square brackets is a gas. Each gas is the one written molecule, though some would condense or form dimers, as those of Al and Ga do strongly. Plane-wave PAW DFT, with no zero-point terms. Learned potentials proposed the structures, r²SCAN+rVV10 converged them, and any other method is a single point on those. RPBE has no dispersion term, so can put a state that dispersion binds, as it does a large adsorbed molecule, far too high. This sort missed our check against the temperatures at which chlorosilanes and TiCl₄ begin to etch fluoride powders, which tests only an order. Over 17 cases, the energy of an atom's whole removal from one flat face in r²SCAN+rVV10 put 28 of 38 like pairs (74%) in the measured order, where the mark was 75% and chance gives 50%. Those cases rest on seven slabs, and no other ligand or sort of surface was tested. With two or more ligands on the atom, one search alone can miss a far lower form. "], "members": [{"member": "HfF₄(-111)", "note": "[surface] + 4 CH₃OH → [vacancy] + Hf(OCH₃)₄ + 4 HF. This slab ends otherwise than ZrF₄'s of the same face, with two terminal F on the site for one, so their difference isn't the element's.", "r²SCAN+rVV10": 4.84, "HSE06-D3(BJ)": 4.5, "rev-vdW-DF2": 4.13, "RPBE": 3.26, "ωB97M-V": 4.73}, {"member": "HfF₄(100)", "note": "[surface] + 4 CH₃OH → [vacancy] + Hf(OCH₃)₄ + 4 HF.", "r²SCAN+rVV10": 5.53, "HSE06-D3(BJ)": 4.93, "rev-vdW-DF2": 4.47, "RPBE": 2.91, "ωB97M-V": 5.46}, {"member": "HfF₄(100) with one added HfF₄ unit", "note": "[surface] + 4 CH₃OH → [vacancy] + Hf(OCH₃)₄ + 4 HF. It starts from a rebuilt surface, 0.09 eV below the prepared one in r²SCAN+rVV10, in which the Hf atom has 6 F as neighbours. HSE06-D3(BJ), rev-vdW-DF2 and above all RPBE put the prepared surface below the rebuilt one, which shifts their values wherever only one side is rebuilt.", "r²SCAN+rVV10": 4.09, "HSE06-D3(BJ)": 3.31, "rev-vdW-DF2": 3.04, "ωB97M-V": 4.05}, {"member": "SnF₄(001)", "note": "[surface] + 4 CH₃OH → [vacancy] + Sn(OCH₃)₄ + 4 HF.", "r²SCAN+rVV10": 5.82, "HSE06-D3(BJ)": 5.17, "rev-vdW-DF2": 4.38, "RPBE": 2.93, "ωB97M-V": 5.48}, {"member": "amorphous HfF₄", "note": "[surface] + 4 CH₃OH → [vacancy] + Hf(OCH₃)₄ + 4 HF. Its own record lists a doubt.", "r²SCAN+rVV10": 4.88, "HSE06-D3(BJ)": 4.43, "rev-vdW-DF2": 4.0, "RPBE": 2.81, "ωB97M-V": 4.83}, {"member": "amorphous HfO₂ with 6.7 F per nm²", "note": "[surface] + 4 CH₃OH → [vacancy] + Hf(OCH₃)₄ + 4 HF. It starts from a rebuilt surface, 0.21 eV below the prepared one in r²SCAN+rVV10, in which the Hf atom has 5 F and 1 O as neighbours. An O and an F beside that atom have traded sites. Around the vacancy, 1 of the surface's own O has changed site. That state's energy includes this, on which the methods can differ much. The whole face can rebuild to a lower form. Its own record lists a doubt.", "r²SCAN+rVV10": 6.41, "HSE06-D3(BJ)": 5.97, "rev-vdW-DF2": 5.41, "RPBE": 4.07, "ωB97M-V": 6.44}, {"member": "amorphous ZrF₄", "note": "[surface] + 4 CH₃OH → [vacancy] + Zr(OCH₃)₄ + 4 HF. Its own record lists a doubt.", "r²SCAN+rVV10": 4.91, "HSE06-D3(BJ)": 4.47, "rev-vdW-DF2": 4.2, "ωB97M-V": 4.82}, {"member": "fluorinated monoclinic HfO₂(-111), with 18.3 F per nm²", "note": "[surface] + 4 CH₃OH → [vacancy] + Hf(OCH₃)₄ + 4 HF. It starts from a rebuilt surface, 1.19 eV below the prepared one in r²SCAN+rVV10, in which the Hf atom has already come out onto the surface, 6.3 Å from its site, and has 6 F as neighbours. An O and an F have also traded sites 8 Å from that atom, which gives 0.2 eV of that gain. The whole face can rebuild to a lower form. Its own record lists a doubt.", "r²SCAN+rVV10": 4.66, "HSE06-D3(BJ)": 4.29, "rev-vdW-DF2": 3.97, "RPBE": 3.13, "ωB97M-V": 4.64}, {"member": "fluorinated monoclinic ZrO₂(-111), with 18.0 F per nm²", "note": "[surface] + 4 CH₃OH → [vacancy] + Zr(OCH₃)₄ + 4 HF. It starts from a rebuilt surface, 0.85 eV below the prepared one in r²SCAN+rVV10, in which the Zr atom has already come out onto the surface, 6.4 Å from its site, and has 6 F as neighbours. An O and an F have also traded sites 8 Å from that atom, which gives 0.2 eV of that gain. The whole face can rebuild to a lower form. Its own record lists a doubt.", "r²SCAN+rVV10": 4.59, "HSE06-D3(BJ)": 4.2, "rev-vdW-DF2": 3.91, "RPBE": 3.02, "ωB97M-V": 4.55}, {"member": "fluorinated rutile SnO₂(110), with 9.3 F per nm²", "note": "[surface] + 4 CH₃OH → [vacancy] + Sn(OCH₃)₄ + 4 HF. Its own record lists a doubt.", "r²SCAN+rVV10": 7.21, "HSE06-D3(BJ)": 6.87, "rev-vdW-DF2": 5.8, "RPBE": 4.14, "ωB97M-V": 7.17}, {"member": "β-ZrF₄(-111)", "note": "[surface] + 4 CH₃OH → [vacancy] + Zr(OCH₃)₄ + 4 HF.", "r²SCAN+rVV10": 4.68, "HSE06-D3(BJ)": 4.15, "rev-vdW-DF2": 3.84, "RPBE": 2.65, "ωB97M-V": 4.58}, {"member": "β-ZrF₄(100)", "note": "[surface] + 4 CH₃OH → [vacancy] + Zr(OCH₃)₄ + 4 HF.", "r²SCAN+rVV10": 5.38, "HSE06-D3(BJ)": 4.83, "rev-vdW-DF2": 4.38, "RPBE": 2.78, "ωB97M-V": 5.33}, {"member": "β-ZrF₄(100) with one added ZrF₄ unit", "note": "[surface] + 4 CH₃OH → [vacancy] + Zr(OCH₃)₄ + 4 HF. It starts from a rebuilt surface, 0.06 eV below the prepared one in r²SCAN+rVV10, in which the Zr atom has 6 F as neighbours. HSE06-D3(BJ), rev-vdW-DF2 and above all RPBE put the prepared surface below the rebuilt one, which shifts their values wherever only one side is rebuilt.", "r²SCAN+rVV10": 4.03, "HSE06-D3(BJ)": 3.27, "rev-vdW-DF2": 3.02, "ωB97M-V": 3.96}]}, {"quantity": "the energy of the whole removal from the bulk crystal, in eV", "methods_and_checks": ["A model of a step in thermal atomic layer etching. Materials and reagents are varied systematically, so this pair needn't be a known or workable etch. Each value is the energy of its equation's right side less the left, so a large positive one is a very unfavourable step. What isn't in square brackets is a gas. Each gas is the one written molecule, though some would condense or form dimers, as those of Al and Ga do strongly. Plane-wave PAW DFT, with no zero-point terms. Learned potentials proposed the structures, r²SCAN+rVV10 converged them, and any other method is a single point on those. RPBE has no dispersion term, so can put a state that dispersion binds, as it does a large adsorbed molecule, far too high. This sort missed our check against the temperatures at which chlorosilanes and TiCl₄ begin to etch fluoride powders, which tests only an order. Over 17 cases, the energy of an atom's whole removal from one flat face in r²SCAN+rVV10 put 28 of 38 like pairs (74%) in the measured order, where the mark was 75% and chance gives 50%. Those cases rest on seven slabs, and no other ligand or sort of surface was tested. With two or more ligands on the atom, one search alone can miss a far lower form. "], "members": [{"member": "HfF₄(-111)", "note": "[Hf's share of the crystal] + 4 CH₃OH → Hf(OCH₃)₄ + 4 HF. It doesn't depend on the face.", "r²SCAN+rVV10": 4.61, "HSE06-D3(BJ)": 4.08, "rev-vdW-DF2": 3.75, "RPBE": 2.59, "ωB97M-V": 4.55}, {"member": "HfF₄(100)", "note": "[Hf's share of the crystal] + 4 CH₃OH → Hf(OCH₃)₄ + 4 HF. It doesn't depend on the face.", "r²SCAN+rVV10": 4.61, "HSE06-D3(BJ)": 4.08, "rev-vdW-DF2": 3.75, "RPBE": 2.59, "ωB97M-V": 4.55}, {"member": "HfF₄(100) with one added HfF₄ unit", "note": "[Hf's share of the crystal] + 4 CH₃OH → Hf(OCH₃)₄ + 4 HF. It doesn't depend on the face.", "r²SCAN+rVV10": 4.61, "HSE06-D3(BJ)": 4.08, "rev-vdW-DF2": 3.75, "RPBE": 2.59, "ωB97M-V": 4.55}, {"member": "SnF₄(001)", "note": "[Sn's share of the crystal] + 4 CH₃OH → Sn(OCH₃)₄ + 4 HF. It doesn't depend on the face.", "r²SCAN+rVV10": 3.39, "HSE06-D3(BJ)": 2.87, "rev-vdW-DF2": 2.57, "RPBE": 1.76, "ωB97M-V": 3.14}, {"member": "β-ZrF₄(-111)", "note": "[Zr's share of the crystal] + 4 CH₃OH → Zr(OCH₃)₄ + 4 HF. It doesn't depend on the face.", "r²SCAN+rVV10": 4.53, "HSE06-D3(BJ)": 4.02, "rev-vdW-DF2": 3.7, "RPBE": 2.5, "ωB97M-V": 4.46}, {"member": "β-ZrF₄(100)", "note": "[Zr's share of the crystal] + 4 CH₃OH → Zr(OCH₃)₄ + 4 HF. It doesn't depend on the face.", "r²SCAN+rVV10": 4.53, "HSE06-D3(BJ)": 4.02, "rev-vdW-DF2": 3.7, "RPBE": 2.5, "ωB97M-V": 4.46}, {"member": "β-ZrF₄(100) with one added ZrF₄ unit", "note": "[Zr's share of the crystal] + 4 CH₃OH → Zr(OCH₃)₄ + 4 HF. It doesn't depend on the face.", "r²SCAN+rVV10": 4.53, "HSE06-D3(BJ)": 4.02, "rev-vdW-DF2": 3.7, "RPBE": 2.5, "ωB97M-V": 4.46}], "agreement": {"margin": 0.03, "all methods but RPBE": {"on_each_member's_sign": {"agree": 7, "disagree": 0}, "on_each_pair's_order": {"agree": 15, "disagree": 0, "too_close_to_tell": 6}}, "all methods": {"on_each_member's_sign": {"agree": 7, "disagree": 0}, "on_each_pair's_order": {"agree": 15, "disagree": 0, "too_close_to_tell": 6}}, "HSE06-D3(BJ) against r²SCAN+rVV10": {"on_each_member's_sign": {"agree": 7, "disagree": 0}, "on_each_pair's_order": {"agree": 15, "disagree": 0, "too_close_to_tell": 6}, "mean_difference": -0.52, "mean_absolute_difference_as_percent_of_the_mean_size": 11.8, "mean_absolute_difference_in_changes_between_members_as_percent_of_their_mean_size": 3.1}, "rev-vdW-DF2 against r²SCAN+rVV10": {"on_each_member's_sign": {"agree": 7, "disagree": 0}, "on_each_pair's_order": {"agree": 15, "disagree": 0, "too_close_to_tell": 6}, "mean_difference": -0.841, "mean_absolute_difference_as_percent_of_the_mean_size": 19.1, "mean_absolute_difference_in_changes_between_members_as_percent_of_their_mean_size": 5.4}, "ωB97M-V against r²SCAN+rVV10": {"on_each_member's_sign": {"agree": 7, "disagree": 0}, "on_each_pair's_order": {"agree": 15, "disagree": 0, "too_close_to_tell": 6}, "mean_difference": -0.0914, "mean_absolute_difference_as_percent_of_the_mean_size": 2.1, "mean_absolute_difference_in_changes_between_members_as_percent_of_their_mean_size": 15.4}, "RPBE against r²SCAN+rVV10": {"on_each_member's_sign": {"agree": 7, "disagree": 0}, "on_each_pair's_order": {"agree": 15, "disagree": 0, "too_close_to_tell": 6}, "mean_difference": -1.97, "mean_absolute_difference_as_percent_of_the_mean_size": 44.7, "mean_absolute_difference_in_changes_between_members_as_percent_of_their_mean_size": 31.5}}}, {"quantity": "the energy to take up the last ligand from another reagent, in eV", "methods_and_checks": ["A model of a step in thermal atomic layer etching. Materials and reagents are varied systematically, so this pair needn't be a known or workable etch. Each value is the energy of its equation's right side less the left, so a large positive one is a very unfavourable step. What isn't in square brackets is a gas. Each gas is the one written molecule, though some would condense or form dimers, as those of Al and Ga do strongly. Plane-wave PAW DFT, with no zero-point terms. Learned potentials proposed the structures, r²SCAN+rVV10 converged them, and any other method is a single point on those. RPBE has no dispersion term, so can put a state that dispersion binds, as it does a large adsorbed molecule, far too high. This sort missed our check against the temperatures at which chlorosilanes and TiCl₄ begin to etch fluoride powders, which tests only an order. Over 17 cases, the energy of an atom's whole removal from one flat face in r²SCAN+rVV10 put 28 of 38 like pairs (74%) in the measured order, where the mark was 75% and chance gives 50%. Those cases rest on seven slabs, and no other ligand or sort of surface was tested. With two or more ligands on the atom, one search alone can miss a far lower form. "], "members": [{"member": "HfF₄(-111)", "note": "[Hf with 3 OCH₃] + Si(CH₃)₃(OCH₃) → [Hf with 4 OCH₃] + SiF(CH₃)₃. This slab ends otherwise than ZrF₄'s of the same face, with two terminal F on the site for one, so their difference isn't the element's.", "r²SCAN+rVV10": -0.09, "HSE06-D3(BJ)": -0.03, "rev-vdW-DF2": -0.06, "RPBE": 0.32, "ωB97M-V": -0.11}, {"member": "HfF₄(100)", "note": "[Hf with 3 OCH₃] + Si(CH₃)₃(OCH₃) → [Hf with 4 OCH₃] + SiF(CH₃)₃. By a learned potential, the surface with 4 OCH₃ on its Hf atom and 4 F fewer is metastable by about 0.3 eV.", "r²SCAN+rVV10": 0.05, "HSE06-D3(BJ)": 0.03, "rev-vdW-DF2": 0.06, "RPBE": 0.25, "ωB97M-V": 0.06}, {"member": "HfF₄(100) with one added HfF₄ unit", "note": "[Hf with 3 OCH₃] + Si(CH₃)₃(OCH₃) → [Hf with 4 OCH₃] + SiF(CH₃)₃. It starts from a rebuilt surface, 0.09 eV below the prepared one in r²SCAN+rVV10, in which the Hf atom has 6 F as neighbours. HSE06-D3(BJ), rev-vdW-DF2 and above all RPBE put the prepared surface below the rebuilt one, which shifts their values wherever only one side is rebuilt. With 3 OCH₃, the Hf atom has moved 2.9 Å from its place in the rebuilt surface. With 4 OCH₃, the Hf atom has moved 2.9 Å from its place in the rebuilt surface.", "r²SCAN+rVV10": -0.27, "HSE06-D3(BJ)": -0.27, "rev-vdW-DF2": -0.24, "RPBE": -0.13, "ωB97M-V": -0.27}, {"member": "SnF₄(001)", "note": "[Sn with 3 OCH₃] + Si(CH₃)₃(OCH₃) → [Sn with 4 OCH₃] + SiF(CH₃)₃. By a learned potential, the surface with 4 OCH₃ on its Sn atom and 4 F fewer is metastable by about 0.4 eV.", "r²SCAN+rVV10": 0.07, "HSE06-D3(BJ)": 0.13, "rev-vdW-DF2": -0.02, "RPBE": 0.28, "ωB97M-V": 0.06}, {"member": "amorphous HfF₄", "note": "[Hf with 3 OCH₃] + Si(CH₃)₃(OCH₃) → [Hf with 4 OCH₃] + SiF(CH₃)₃. By a learned potential, the surface with 4 OCH₃ on its Hf atom and 4 F fewer is metastable by about 0.3 eV. Its own record lists a doubt.", "r²SCAN+rVV10": -0.04, "HSE06-D3(BJ)": -0.01, "rev-vdW-DF2": 0.0, "ωB97M-V": -0.05}, {"member": "amorphous HfO₂ with 6.7 F per nm²", "note": "[Hf with 3 OCH₃] + Si(CH₃)₃(OCH₃) → [Hf with 4 OCH₃] + SiF(CH₃)₃. It starts from a rebuilt surface, 0.21 eV below the prepared one in r²SCAN+rVV10, in which the Hf atom has 5 F and 1 O as neighbours. An O and an F beside that atom have traded sites. The whole face can rebuild to a lower form. Its own record lists a doubt.", "r²SCAN+rVV10": -0.01, "HSE06-D3(BJ)": -0.04, "rev-vdW-DF2": -0.02, "RPBE": 0.05, "ωB97M-V": -0.02}, {"member": "amorphous ZrF₄", "note": "[Zr with 3 OCH₃] + Si(CH₃)₃(OCH₃) → [Zr with 4 OCH₃] + SiF(CH₃)₃. By a learned potential, the surface with 4 OCH₃ on its Zr atom and 4 F fewer is metastable by about 0.7 eV. Its own record lists a doubt.", "r²SCAN+rVV10": 0.15, "HSE06-D3(BJ)": 0.22, "rev-vdW-DF2": 0.19, "RPBE": 0.61, "ωB97M-V": 0.14}, {"member": "fluorinated monoclinic HfO₂(-111), with 18.3 F per nm²", "note": "[Hf with 3 OCH₃] + Si(CH₃)₃(OCH₃) → [Hf with 4 OCH₃] + SiF(CH₃)₃. It starts from a rebuilt surface, 1.19 eV below the prepared one in r²SCAN+rVV10, in which the Hf atom has already come out onto the surface, 6.3 Å from its site, and has 6 F as neighbours. An O and an F have also traded sites 8 Å from that atom, which gives 0.2 eV of that gain. With 3 OCH₃, 1 of the surface's own O has changed site. That state's energy includes this, on which the methods can differ much. With 3 OCH₃, the Hf atom has moved 6.5 Å from its place in the rebuilt surface. With 4 OCH₃, 1 of the surface's own O has changed site. That state's energy includes this, on which the methods can differ much. With 4 OCH₃, the Hf atom has moved 6.4 Å from its place in the rebuilt surface. The whole face can rebuild to a lower form. Its own record lists a doubt.", "r²SCAN+rVV10": -0.33, "HSE06-D3(BJ)": -0.36, "rev-vdW-DF2": -0.32, "RPBE": -0.12, "ωB97M-V": -0.33}, {"member": "fluorinated monoclinic ZrO₂(-111), with 18.0 F per nm²", "note": "[Zr with 3 OCH₃] + Si(CH₃)₃(OCH₃) → [Zr with 4 OCH₃] + SiF(CH₃)₃. It starts from a rebuilt surface, 0.85 eV below the prepared one in r²SCAN+rVV10, in which the Zr atom has already come out onto the surface, 6.4 Å from its site, and has 6 F as neighbours. An O and an F have also traded sites 8 Å from that atom, which gives 0.2 eV of that gain. With 3 OCH₃, 1 of the surface's own O has changed site. That state's energy includes this, on which the methods can differ much. With 3 OCH₃, the Zr atom has sunk back towards the slab, which undoes part of the rebuilding. With 4 OCH₃, 1 of the surface's own O has changed site. That state's energy includes this, on which the methods can differ much. With 4 OCH₃, the Zr atom has moved 6.5 Å from its place in the rebuilt surface. The whole face can rebuild to a lower form. Its own record lists a doubt.", "r²SCAN+rVV10": -0.13, "ωB97M-V": -0.18}, {"member": "fluorinated rutile SnO₂(110), with 9.3 F per nm²", "note": "[Sn with 3 OCH₃] + Si(CH₃)₃(OCH₃) → [Sn with 4 OCH₃] + SiF(CH₃)₃. With 3 OCH₃, 2 of the surface's own O have changed site. That state's energy includes this, on which the methods can differ much. With 3 OCH₃, the Sn atom has moved 2.5 Å from its site, and is already partly removed. With 4 OCH₃, 1 of the surface's own O has changed site. That state's energy includes this, on which the methods can differ much. By a learned potential, the surface with 4 OCH₃ on its Sn atom and 4 F fewer is metastable by about 3.1 eV. Its own record lists a doubt.", "r²SCAN+rVV10": -0.04, "HSE06-D3(BJ)": 0.11, "rev-vdW-DF2": -0.12, "RPBE": 0.53, "ωB97M-V": -0.04}, {"member": "β-ZrF₄(-111)", "note": "[Zr with 3 OCH₃] + Si(CH₃)₃(OCH₃) → [Zr with 4 OCH₃] + SiF(CH₃)₃. By a learned potential, the surface with 4 OCH₃ on its Zr atom and 4 F fewer is metastable by about 0.2 eV.", "r²SCAN+rVV10": -0.11, "HSE06-D3(BJ)": -0.05, "rev-vdW-DF2": -0.06, "RPBE": 0.3, "ωB97M-V": -0.08}, {"member": "β-ZrF₄(100)", "note": "[Zr with 3 OCH₃] + Si(CH₃)₃(OCH₃) → [Zr with 4 OCH₃] + SiF(CH₃)₃. By a learned potential, the surface with 4 OCH₃ on its Zr atom and 4 F fewer is metastable by about 0.5 eV.", "r²SCAN+rVV10": -0.01, "HSE06-D3(BJ)": -0.04, "rev-vdW-DF2": 0.0, "RPBE": 0.22, "ωB97M-V": 0.01}, {"member": "β-ZrF₄(100) with one added ZrF₄ unit", "note": "[Zr with 3 OCH₃] + Si(CH₃)₃(OCH₃) → [Zr with 4 OCH₃] + SiF(CH₃)₃. It starts from a rebuilt surface, 0.06 eV below the prepared one in r²SCAN+rVV10, in which the Zr atom has 6 F as neighbours. HSE06-D3(BJ), rev-vdW-DF2 and above all RPBE put the prepared surface below the rebuilt one, which shifts their values wherever only one side is rebuilt. With 3 OCH₃, the Zr atom has moved 2.9 Å from its place in the rebuilt surface. With 4 OCH₃, the Zr atom has moved 2.9 Å from its place in the rebuilt surface.", "r²SCAN+rVV10": -0.26, "HSE06-D3(BJ)": -0.27, "rev-vdW-DF2": -0.23, "RPBE": -0.13, "ωB97M-V": -0.26}]}, {"quantity": "the energy of the whole removal from this site by that reagent, in eV", "methods_and_checks": ["A model of a step in thermal atomic layer etching. Materials and reagents are varied systematically, so this pair needn't be a known or workable etch. Each value is the energy of its equation's right side less the left, so a large positive one is a very unfavourable step. What isn't in square brackets is a gas. Each gas is the one written molecule, though some would condense or form dimers, as those of Al and Ga do strongly. Plane-wave PAW DFT, with no zero-point terms. Learned potentials proposed the structures, r²SCAN+rVV10 converged them, and any other method is a single point on those. RPBE has no dispersion term, so can put a state that dispersion binds, as it does a large adsorbed molecule, far too high. This sort missed our check against the temperatures at which chlorosilanes and TiCl₄ begin to etch fluoride powders, which tests only an order. Over 17 cases, the energy of an atom's whole removal from one flat face in r²SCAN+rVV10 put 28 of 38 like pairs (74%) in the measured order, where the mark was 75% and chance gives 50%. Those cases rest on seven slabs, and no other ligand or sort of surface was tested. With two or more ligands on the atom, one search alone can miss a far lower form. "], "members": [{"member": "HfF₄(-111)", "note": "[surface] + 4 Si(CH₃)₃(OCH₃) → [vacancy] + Hf(OCH₃)₄ + 4 SiF(CH₃)₃. This slab ends otherwise than ZrF₄'s of the same face, with two terminal F on the site for one, so their difference isn't the element's.", "r²SCAN+rVV10": 2.66, "HSE06-D3(BJ)": 2.46, "rev-vdW-DF2": 2.11, "RPBE": 0.8, "ωB97M-V": 2.67}, {"member": "HfF₄(100)", "note": "[surface] + 4 Si(CH₃)₃(OCH₃) → [vacancy] + Hf(OCH₃)₄ + 4 SiF(CH₃)₃.", "r²SCAN+rVV10": 3.34, "HSE06-D3(BJ)": 2.9, "rev-vdW-DF2": 2.46, "RPBE": 0.45, "ωB97M-V": 3.4}, {"member": "HfF₄(100) with one added HfF₄ unit", "note": "[surface] + 4 Si(CH₃)₃(OCH₃) → [vacancy] + Hf(OCH₃)₄ + 4 SiF(CH₃)₃. It starts from a rebuilt surface, 0.09 eV below the prepared one in r²SCAN+rVV10, in which the Hf atom has 6 F as neighbours. HSE06-D3(BJ), rev-vdW-DF2 and above all RPBE put the prepared surface below the rebuilt one, which shifts their values wherever only one side is rebuilt.", "r²SCAN+rVV10": 1.91, "HSE06-D3(BJ)": 1.28, "ωB97M-V": 1.98}, {"member": "SnF₄(001)", "note": "[surface] + 4 Si(CH₃)₃(OCH₃) → [vacancy] + Sn(OCH₃)₄ + 4 SiF(CH₃)₃.", "r²SCAN+rVV10": 3.64, "HSE06-D3(BJ)": 3.14, "rev-vdW-DF2": 2.37, "RPBE": 0.47, "ωB97M-V": 3.41}, {"member": "amorphous HfF₄", "note": "[surface] + 4 Si(CH₃)₃(OCH₃) → [vacancy] + Hf(OCH₃)₄ + 4 SiF(CH₃)₃. Its own record lists a doubt.", "r²SCAN+rVV10": 2.69, "HSE06-D3(BJ)": 2.39, "rev-vdW-DF2": 1.99, "ωB97M-V": 2.77}, {"member": "amorphous HfO₂ with 6.7 F per nm²", "note": "[surface] + 4 Si(CH₃)₃(OCH₃) → [vacancy] + Hf(OCH₃)₄ + 4 SiF(CH₃)₃. It starts from a rebuilt surface, 0.21 eV below the prepared one in r²SCAN+rVV10, in which the Hf atom has 5 F and 1 O as neighbours. An O and an F beside that atom have traded sites. Around the vacancy, 1 of the surface's own O has changed site. That state's energy includes this, on which the methods can differ much. The whole face can rebuild to a lower form. Its own record lists a doubt.", "r²SCAN+rVV10": 4.23, "HSE06-D3(BJ)": 3.94, "rev-vdW-DF2": 3.4, "RPBE": 1.61, "ωB97M-V": 4.38}, {"member": "amorphous ZrF₄", "note": "[surface] + 4 Si(CH₃)₃(OCH₃) → [vacancy] + Zr(OCH₃)₄ + 4 SiF(CH₃)₃. Its own record lists a doubt.", "r²SCAN+rVV10": 2.72, "HSE06-D3(BJ)": 2.44, "rev-vdW-DF2": 2.19, "RPBE": 1.0, "ωB97M-V": 2.75}, {"member": "fluorinated monoclinic HfO₂(-111), with 18.3 F per nm²", "note": "[surface] + 4 Si(CH₃)₃(OCH₃) → [vacancy] + Hf(OCH₃)₄ + 4 SiF(CH₃)₃. It starts from a rebuilt surface, 1.19 eV below the prepared one in r²SCAN+rVV10, in which the Hf atom has already come out onto the surface, 6.3 Å from its site, and has 6 F as neighbours. An O and an F have also traded sites 8 Å from that atom, which gives 0.2 eV of that gain. The whole face can rebuild to a lower form. Its own record lists a doubt.", "r²SCAN+rVV10": 2.47, "HSE06-D3(BJ)": 2.26, "rev-vdW-DF2": 1.95, "RPBE": 0.67, "ωB97M-V": 2.58}, {"member": "fluorinated monoclinic ZrO₂(-111), with 18.0 F per nm²", "note": "[surface] + 4 Si(CH₃)₃(OCH₃) → [vacancy] + Zr(OCH₃)₄ + 4 SiF(CH₃)₃. It starts from a rebuilt surface, 0.85 eV below the prepared one in r²SCAN+rVV10, in which the Zr atom has already come out onto the surface, 6.4 Å from its site, and has 6 F as neighbours. An O and an F have also traded sites 8 Å from that atom, which gives 0.2 eV of that gain. The whole face can rebuild to a lower form. Its own record lists a doubt.", "r²SCAN+rVV10": 2.41, "HSE06-D3(BJ)": 2.17, "rev-vdW-DF2": 1.9, "RPBE": 0.56, "ωB97M-V": 2.48}, {"member": "fluorinated rutile SnO₂(110), with 9.3 F per nm²", "note": "[surface] + 4 Si(CH₃)₃(OCH₃) → [vacancy] + Sn(OCH₃)₄ + 4 SiF(CH₃)₃. Its own record lists a doubt.", "r²SCAN+rVV10": 5.03, "HSE06-D3(BJ)": 4.83, "rev-vdW-DF2": 3.79, "RPBE": 1.67, "ωB97M-V": 5.1}, {"member": "β-ZrF₄(-111)", "note": "[surface] + 4 Si(CH₃)₃(OCH₃) → [vacancy] + Zr(OCH₃)₄ + 4 SiF(CH₃)₃.", "r²SCAN+rVV10": 2.5, "HSE06-D3(BJ)": 2.12, "rev-vdW-DF2": 1.83, "RPBE": 0.19, "ωB97M-V": 2.52}, {"member": "β-ZrF₄(100)", "note": "[surface] + 4 Si(CH₃)₃(OCH₃) → [vacancy] + Zr(OCH₃)₄ + 4 SiF(CH₃)₃.", "r²SCAN+rVV10": 3.2, "HSE06-D3(BJ)": 2.8, "rev-vdW-DF2": 2.37, "RPBE": 0.32, "ωB97M-V": 3.27}, {"member": "β-ZrF₄(100) with one added ZrF₄ unit", "note": "[surface] + 4 Si(CH₃)₃(OCH₃) → [vacancy] + Zr(OCH₃)₄ + 4 SiF(CH₃)₃. It starts from a rebuilt surface, 0.06 eV below the prepared one in r²SCAN+rVV10, in which the Zr atom has 6 F as neighbours. HSE06-D3(BJ), rev-vdW-DF2 and above all RPBE put the prepared surface below the rebuilt one, which shifts their values wherever only one side is rebuilt.", "r²SCAN+rVV10": 1.85, "HSE06-D3(BJ)": 1.24, "ωB97M-V": 1.89}]}]}